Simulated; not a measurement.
{"formula": "RbTl2PbBr5", "space_group": "Immm", "property": "relaxed structure and formation energy", "method": {"name": "r²SCAN+rVV10", "program": "dft"}, "notes": ["A learned potential took the relaxation's first steps, and DFT finished it. No distortion of lower symmetry was looked for, except any that an order of spins or orbitals brings, so the crystal may be unstable against one.", "The values with spin–orbit coupling rest on a further run, with no atom moved. All the others leave it out. In our tests on four compounds of Pb, formation energies lay 0.12 eV per atom below measured enthalpies on average without the coupling, and 0.03 below with it.", "The hull is built from a list of measured and predicted phases of these elements, in the same method. Most of those were relaxed by a learned potential and then loosely by DFT, which in a few left the potential's cell as it was.", "Without spin–orbit coupling, which lowers free atoms of Tl, Pb, Bi and Po, the cohesive energy is too high.", "A label such as Br1 counts that element's sites, in the structure's order.", "The formation energy is relative to bcc Rb, hcp Tl, fcc Pb and solid Br₂.", "Our list of phases has no other structure of this formula, so none was compared.", "Without spin–orbit coupling, the gap in r²SCAN+rVV10 of a halide of Tl or Pb is typically about 10% too narrow.", "With spin–orbit coupling a gap in r²SCAN+rVV10 is usually too narrow, so it needn't be nearer the real one than the gap without."], "values": {"formation_energy_eV_per_atom": -1.131, "energy_above_hull_meV_per_atom": 103, "cohesive_energy_eV_per_atom": 2.91, "band_gap_eV": 2.76, "gap_is_direct": true, "least_direct_gap_eV": 2.76, "density_g_per_cm3": 5.1, "volume_Å3_per_atom": 39.83, "magnetic_order": "none", "formation_energy_with_spin_orbit_eV_per_atom": -1.063, "band_gap_with_spin_orbit_eV": 2.05, "least_direct_gap_with_spin_orbit_eV": 2.05, "dimensions_of_bonding": 3, "is_polar": false, "nearest_neighbours_Å": {"Pb–Br": 2.84, "Tl–Br": 3.15, "Rb–Br": 3.93}, "neighbours": {"Rb": "10 Br (2 at 3.93 and 8 at 4.07 Å)", "Tl": "7 Br (2 at 3.15, 1 at 3.32 and 4 at 3.66 Å)", "Pb": "6 Br (2 at 2.84 and 4 at 2.98 Å) [PbBr₆ octahedron, angles 85 to 95°]", "Br1": "2 Pb at 2.84 Å (180° apart), 2 Tl at 3.32 Å and 2 Rb at 3.93 Å", "Br2": "1 Pb at 2.98 Å, 3 Tl (1 at 3.15 and 2 at 3.66 Å) and 2 Rb at 4.07 Å"}, "lowest_mixture_of_other_formulas": [{"formula": "TlBr", "space_group": "Pm-3m", "share_of_atoms": 0.444, "formation_energy_eV_per_atom": -0.954, "structure_is_from": "the Materials Project"}, {"formula": "RbPb2Br5", "space_group": "I4/mcm", "share_of_atoms": 0.381, "formation_energy_eV_per_atom": -1.324, "structure_is_from": "the Materials Project"}, {"formula": "Rb4PbBr6", "space_group": "R-3c", "share_of_atoms": 0.175, "formation_energy_eV_per_atom": -1.75, "structure_is_from": "the Materials Project"}], "energy_above_that_mixture_meV_per_atom": 103}, "structure": {"cell": {"a": 5.682, "b": 7.863, "c": 16.048}, "sites": [["Rb", "2a", 0, 0, 0], ["Tl", "4j", 0.5, 0, 0.2929], ["Pb", "2c", 0.5, 0.5, 0], ["Br", "2d", 0.5, 0, 0.5], ["Br", "8l", 0, 0.2567, 0.3631]], "relaxed_in": "r²SCAN+rVV10", "before_relaxation": {"source": "a calculated one from the Alexandria database", "space_group": "Immm", "cell": {"a": 5.808, "b": 8.101, "c": 16.255}, "sites": [["Rb", "2a", 0, 0, 0], ["Tl", "4j", 0.5, 0, 0.29], ["Pb", "2c", 0.5, 0.5, 0], ["Br", "2d", 0.5, 0, 0.5], ["Br", "8l", 0, 0.255, 0.3641]]}}, "notes_on_the_results": {"notes": ["Through its 7 Br, Tl shares faces with 2 Pb, edges with 6 Tl, and corners with 1 Tl and 2 Pb. Through its 6 Br, Pb shares faces with 4 Tl, and corners with 4 Tl and 2 Pb (Pb–Br–Pb 180°). That count leaves out Rb.", "No moments survive from a start with parallel spins.", "The band gap is direct, at the zone-boundary point k = (0.5, 0, 0.5). Here k is in the reciprocal axes of the conventional cell."], "on_the_method": {"known_error": "On compounds with a large volume per atom in our tests, it missed measured formation enthalpies by 0.06 eV per atom and volumes by 1.7% on average. Its competing phases and elements may have used any of our builds. Put on one zero, their energies agreed within 0.13 meV per atom in nine of ten, but about one magnetic run in fifty ended in another state."}}, "run_times": {"relaxation_and_ground_state": ["The learned potential PET-MAD, first guess at the structure, which DFT may not use (9 atoms): 12 s on 4 vCPUs (AMD EPYC).", "r²SCAN+rVV10 single point, 2 runs (9 atoms): 10 s (16 k-points) and 20 s (24 k-points, spin-polarised) on 4 vCPUs (Intel Xeon).", "r²SCAN+rVV10 relaxation (9 atoms, 24 k-points, 6 steps): 31 s on 4 vCPUs (Intel Xeon).", "r²SCAN+rVV10 relaxation (9 atoms, 120 k-points, 2 steps): 8 s on 16 vCPUs (Intel Xeon).", "r²SCAN+rVV10 single point with band energies (9 atoms, 24 k-points, bands at 48 k-points): 7 s on 16 vCPUs (Intel Xeon).", "r²SCAN+rVV10 single point with band energies, 2 runs (9 atoms, 24 k-points): 15 s (bands at 15 k-points) and 20 s (bands at 22 k-points) on 4 vCPUs (Intel Xeon).", "r²SCAN+rVV10+SOC single point with band energies, 2 runs (9 atoms, 16 k-points): 9 s (bands at 9 k-points) and 18 s (with a search for the band edges over many further k-points) on 16 vCPUs (Intel Xeon).", "Together these used 18 vCPU-minutes."]}}